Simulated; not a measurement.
{"material": "amorphous Zn₅₂Ge₂₉In₁₉ oxide", "family": "amorphous oxide semiconductors", "design": {"base": "Zn", "second": "In", "second_percent": 19, "third": "Ge", "third_percent": 29, "fourth": null, "fourth_percent": 0}, "nominal_atomic_percent": {"Ge": 12.16, "In": 7.97, "O": 58.07, "Zn": 21.8}, "method": "One cell of this glass, which learned potentials quenched from the melt and DFT then relaxed. One cell's values scatter about the glass's. Springs kept the hot anions from pairing. So fast a quench leaves more disorder than a real glass has, and the composition may really crystallise or unmix. VASP then calculated the cells in r²SCAN+rVV10 at one k-point, without spin. A cell counts as relaxed if no force is over 0.15 eV/Å. A learned potential proposes how the ions follow a strain or a field, and directions in which it slides are pinned. That can leave one cell's modulus a fifth too high. The moduli are Voigt's averages, an upper bound. Neighbours are counted within 1.32 times the cation's usual distance to its three nearest anions, and their means are over the cations. The mean bond length averages each kind of bond's median. The formation energy is from the elements' crystals and molecules, whose runs had their own cutoff and k-meshes, with no correction. The electrons' responses are plain r²SCAN's. ε∞ is from our DFT code, by perturbation theory on a 3×3×3 mesh, with the cells as VASP had relaxed them. The ions' part of κ is VASP's, with Born charges from a finite field at one k-point. The spectrum is VASP's, of independent electrons on a 3×3×3 mesh, with the empty bands raised by HSE06's shift. Tauc's line is fitted where α is 30,000 to 200,000 per cm, and no gap is given where it ends well below the cells' lowest transitions. The index is at 633 nm, from our DFT code's ε∞, with that spectrum's dispersion.", "check_against_measurements": {"summary": "Against measurements on dense films and bulk glasses of oxides and oxynitrides, this method's mean error, and its root-mean-square error in a change, were: density 1% low and 5% (45 cases); Young's modulus 18% low and 21% (29 cases); index 1% high and 3% (34 cases); dielectric constant κ 3% low and 37% (76 cases); Tauc gap 13% low and 23% (31 cases, and 1 with no value). Over amorphous materials of all sorts, they were 1% high and 2% for 50 bond lengths, and 1% high and 13% for 53 coordination numbers. No formation energy or thermal conductivity was compared. Those cases had ε∞ from VASP's finite field at one k-point, so the index and κ with our DFT code's ε∞ haven't been compared with measurements.", "properties": {"density": {"bar": "met", "least_change_taken_as_resolved": "12%"}, "Young's modulus": {"bar": "missed, with an error in a change of 21% (23% among films), against a bar of 11% and 64% for predicting no change", "least_change_taken_as_resolved": "26%"}, "refractive index": {"bar": "missed, with an error in a change of 4.1% among films, against a bar of 3.5% and 19% for predicting no change", "least_change_taken_as_resolved": "7%"}, "dielectric constant κ": {"bar": "missed, with an error in a change of 37% (45% among films), against a bar of 15% and 90% for predicting no change", "least_change_taken_as_resolved": "57%"}, "mean bond length": {"bar": "missed, with an error in a change of 2.7% among films, against a bar of 2% and 22% for predicting no change", "least_change_taken_as_resolved": "4%"}, "mean coordination number": {"bar": "missed, with an error in a change of 13% (15% among films), against a bar of 10% and 69% for predicting no change", "least_change_taken_as_resolved": "17%"}}}, "atoms_in_the_cell": {"Ge": 12, "In": 8, "O": 57, "Zn": 21}, "density_g_per_cm3": 5.664, "youngs_modulus_gpa": 100.638, "mean_coordination": 4.683, "mean_bond_length_angstrom": 1.977, "formation_energy_ev_per_atom": -1.713, "static_dielectric_constant": 12.803, "refractive_index": 2.012, "bulk_modulus_gpa": 101.36, "shear_modulus_gpa": 37.706, "electronic_dielectric_constant": 3.89, "hse06_gap_between_levels_at_gamma_ev": 2.742, "failures": [], "structure_from_the_learned_potential": {"cubic_cell_side_angstrom": 10.711, "positions_angstrom": {"Ge": [[3.429, 0.523, 9.984], [8.856, 8.821, 9.841], [7.014, 6.351, 9.088], [5.439, 6.079, 1.396], [2.726, 3.699, 4.206], [6.272, 0.764, 6.462], [7.501, 1.681, 3.671], [2.596, 10.385, 2.175], [10.403, 8.71, 4.428], [5.78, 8.023, 3.469], [2.878, 3.219, 8.946], [10.57, 5.209, 0.715]], "In": [[7.716, 0.893, 9.56], [8.367, 9.713, 2.012], [1.165, 8.505, 10.539], [8.349, 4.83, 6.118], [4.219, 8.63, 7.981], [7.509, 8.374, 6.704], [0.347, 2.476, 6.267], [2.37, 6.863, 2.689]], "O": [[0.254, 10.299, 4.33], [4.686, 10.039, 9.526], [0.598, 0.575, 7.165], [2.422, 4.873, 9.428], [9.562, 1.751, 9.728], [4.377, 3.847, 8.104], [0.694, 5.725, 7.021], [4.293, 4.447, 4.594], [1.801, 10.531, 9.946], [2.425, 2.786, 5.736], [9.401, 3.382, 7.057], [6.737, 1.691, 7.875], [6.54, 2.355, 10.601], [3.969, 0.203, 1.08], [2.736, 7.658, 9.341], [5.558, 6.137, 10.317], [8.732, 0.959, 2.634], [1.176, 7.695, 4.413], [6.542, 6.351, 2.906], [9.299, 8.19, 3.144], [5.278, 7.915, 1.588], [0.143, 2.67, 4.212], [7.887, 3.394, 3.827], [1.721, 5.084, 3.81], [3.259, 10.339, 3.782], [4.832, 1.542, 5.793], [3.438, 1.453, 8.421], [3.608, 6.99, 6.679], [6.043, 7.443, 8.08], [8.944, 5.098, 1.563], [7.561, 0.9, 5.25], [10.177, 5.158, 9.743], [4.08, 7.583, 3.921], [6.342, 4.69, 5.887], [5.905, 1.719, 2.932], [0.412, 3.739, 1.482], [8.298, 6.461, 7.561], [6.595, 9.538, 3.128], [2.169, 8.765, 1.68], [0.812, 6.625, 1.091], [7.389, 9.905, 0.108], [10.451, 8.283, 8.909], [8.072, 7.283, 10.188], [3.678, 5.754, 1.496], [3.302, 2.423, 10.64], [9.879, 9.319, 0.489], [7.393, 4.615, 9.276], [5.926, 4.313, 1.667], [8.445, 9.779, 8.371], [9.568, 8.514, 5.988], [9.486, 5.531, 4.488], [1.307, 0.808, 1.827], [1.192, 2.814, 8.454], [3.226, 2.617, 2.903], [6.464, 7.54, 5.101], [5.968, 9.81, 6.781], [2.944, 9.659, 6.702]], "Zn": [[5.474, 9.447, 0.5], [5.12, 6.264, 5.833], [8.527, 6.421, 3.026], [10.162, 6.445, 8.244], [6.126, 4.373, 3.748], [2.721, 0.796, 6.71], [9.81, 3.918, 3.228], [2.974, 8.624, 5.154], [4.362, 1.154, 3.92], [10.38, 9.658, 7.336], [6.016, 3.265, 8.891], [5.086, 2.511, 1.271], [9.927, 3.468, 8.915], [10.673, 1.061, 3.207], [0.52, 1.018, 9.132], [2.347, 6.14, 7.851], [4.757, 3.466, 6.27], [0.597, 5.929, 5.186], [7.545, 4.049, 0.502], [1.931, 2.629, 1.393], [3.502, 6.159, 10.289]]}}, "structure_relaxed_by_dft": {"cubic_cell_side_angstrom": 10.611, "positions_angstrom": {"Ge": [[3.435, 0.557, 9.868], [8.838, 8.665, 9.684], [7.004, 6.219, 8.997], [5.413, 5.976, 1.403], [2.448, 3.572, 4.163], [6.224, 0.745, 6.421], [7.545, 1.66, 3.74], [2.584, 10.28, 2.149], [10.308, 8.666, 4.395], [5.745, 7.987, 3.369], [2.857, 3.259, 8.919], [10.484, 5.136, 0.606]], "In": [[7.549, 0.775, 9.482], [8.372, 9.69, 1.933], [1.19, 8.438, 10.374], [8.176, 4.756, 5.869], [4.229, 8.575, 7.866], [7.434, 8.239, 6.632], [0.447, 2.817, 6.492], [2.365, 6.774, 2.61]], "O": [[0.228, 10.274, 4.48], [4.714, 9.996, 9.431], [0.509, 0.726, 7.174], [2.38, 4.911, 9.398], [9.323, 1.764, 9.736], [4.34, 3.922, 8.071], [0.755, 5.366, 6.876], [4.043, 4.407, 4.501], [1.792, 10.493, 9.868], [2.481, 2.778, 5.842], [9.153, 3.334, 6.935], [6.688, 1.681, 7.825], [6.418, 2.244, 10.565], [3.967, 0.253, 1.097], [2.778, 7.641, 9.222], [5.583, 5.972, 10.227], [8.768, 0.987, 2.659], [1.194, 7.68, 4.345], [6.556, 6.37, 2.793], [9.253, 8.179, 3.064], [5.103, 7.821, 1.539], [0.511, 2.811, 4.253], [8.028, 3.345, 3.913], [1.612, 5.074, 3.664], [3.251, 10.192, 3.756], [4.843, 1.566, 5.737], [3.456, 1.507, 8.331], [3.552, 6.946, 6.58], [6.03, 7.387, 8.075], [8.872, 5.022, 1.489], [7.573, 0.767, 5.255], [10.089, 5.044, 9.545], [4.062, 7.467, 3.89], [6.173, 4.61, 5.669], [5.911, 1.871, 3.08], [0.411, 3.681, 1.441], [8.22, 6.298, 7.448], [6.513, 9.523, 2.952], [2.176, 8.669, 1.629], [0.785, 6.572, 1.013], [7.341, 9.705, 0.092], [10.4, 8.135, 8.732], [8.084, 7.132, 10.099], [3.655, 5.621, 1.457], [3.298, 2.439, 10.571], [9.857, 9.278, 0.393], [7.377, 4.448, 9.22], [5.88, 4.211, 1.733], [8.372, 9.656, 8.246], [9.5, 8.373, 5.951], [9.429, 5.562, 4.397], [1.24, 0.756, 1.849], [1.168, 2.839, 8.544], [3.144, 2.498, 2.906], [6.411, 7.499, 5.002], [5.887, 9.691, 6.728], [2.861, 9.593, 6.672]], "Zn": [[5.43, 9.363, 0.529], [4.896, 6.175, 5.48], [8.5, 6.391, 2.892], [10.126, 6.295, 8.044], [5.912, 4.075, 3.722], [2.533, 0.805, 6.716], [9.888, 3.945, 3.191], [2.932, 8.569, 5.109], [4.327, 1.12, 3.934], [10.271, 9.676, 7.192], [5.894, 3.184, 8.863], [4.962, 2.431, 1.324], [9.218, 3.469, 8.854], [0.074, 1.143, 3.354], [0.425, 1.105, 9.174], [2.361, 6.052, 7.761], [4.531, 3.462, 6.213], [0.618, 5.949, 5.11], [7.486, 3.869, 0.607], [1.894, 2.553, 1.343], [3.552, 6.169, 10.174]]}}, "run_times": ["r²SCAN response to a field in our DFT code, 4 runs (98 to 100 atoms): 27 to 42 s each on one H100."]}